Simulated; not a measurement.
{"formula": "Cs4InBr5", "space_group": "I4", "property": "band gap under pressure", "method": {"name": "r²SCAN+rVV10, from cells of slightly less and more volume with the shape and atoms relaxed, at 0 K", "program": "dft", "known_error": "In our tests of r²SCAN on nine mostly stiff crystals without moments, the gap's dE/d ln V was on average 1.0 eV from the measured one and its dE/dP 7 meV per GPa, though a soft crystal's error per GPa can be many times that."}, "notes": ["The remaining notes are on the crystal's structure and ground state.", "The gap of a halide in r²SCAN+rVV10 is typically 25 to 35% too narrow, by our tests."], "caution": "Some of these results are doubtful; see the notes after them.", "values": {"gap_slope_with_pressure_meV_per_GPa": -97.5, "gap_slope_with_log_volume_eV": 1.18, "least_direct_gap_slope_with_log_volume_eV": 1.0, "hydrostatic_bulk_modulus_GPa": 12.1}, "structure": {"cell": {"a": 11.077, "c": 7.186}, "sites": [["Cs", "8c", 0.0944, 0.2937, 0], ["In", "2a", 0, 0, 0.541], ["Br", "2a", 0, 0, 0.143], ["Br", "8c", 0.0928, 0.2864, 0.5009]], "relaxed_in": "r²SCAN+rVV10", "starting_structure": "a calculated one from the Alexandria database"}, "ground_state": {"method": "r²SCAN+rVV10", "program": "dft", "energy_above_hull_meV_per_atom": 56, "band_gap_eV": 3.54, "magnetic_order": "none"}, "notes_on_the_results": {"notes": ["With 2% less and more volume (steps of 0.02 in ln V), and the shape and atoms relaxed, the pressure changes by +0.25 and −0.23 GPa, which is a bulk modulus of 12.1 GPa. Each 1% of volume changes a by 0.36% and c by 0.28%.", "The r²SCAN+rVV10 gap changes by −20 meV when squeezed and by +27 meV when stretched, so dE/d ln V is 1.18 eV and dE/dP is −97.5 meV per GPa.", "The least direct gap changes by −17 meV when squeezed and by +23 meV when stretched, so its dE/d ln V is 1.00 eV and its dE/dP is −82.2 meV per GPa.", "A slope of under 1 eV in the volume is within the method's error, so even its sign is unsure.", "The remaining notes are on the crystal's structure and ground state.", "The crystal's relaxation moved far from the starting structure."]}, "run_times": {"this_property": ["r²SCAN+rVV10 relaxation in a fixed cell, 5 runs (10 atoms, 96 k-points): from 11 s (1 step) to 25 s (6 steps) on 16 vCPUs (Intel Xeon), summing to 83 s.", "r²SCAN+rVV10 single point with band energies, 3 runs (10 atoms, bands at 35 k-points): from 10 s (32 k-points) to 19 s (24 k-points) on 16 vCPUs (Intel Xeon), summing to 41 s.", "Together these used 33 vCPU-minutes."]}}